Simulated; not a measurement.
{"formula": "ScNiRu2C", "space_group": "P4/mmm", "property": "magnetocrystalline anisotropy and orbital moments", "method": {"name": "r²SCAN with spin–orbit coupling, in the projected form, by second variation, summed by tetrahedra, without the spins' canting", "program": "dft", "known_error": "On 20 ferromagnetic metals in our tests, given their measured structures and orders, it had the measured easy direction for 16 and the anisotropy constant within a factor of two for 10, but another order can reverse its sign. r²SCAN has no unique form for spins that can tilt. On 60 random magnets with small cells, in the DFT code but with smearing, older PAW data and coarser k-meshes, the spin–orbit part in its multicollinear form, which we trust less, differed from the projected form's by a median of 21%, and had the other sign for 6."}, "notes": ["The anisotropy is for 0 K, and includes the dipolar energy. We haven't tested the orbital moments against measurements."], "caution": "Some of these results are doubtful; see the notes after them.", "values": {"anisotropy_constant_MJ_per_m3": 0.0057, "anisotropy_energy_meV_per_magnetic_atom": 0.0008, "easy_axis": "c", "direction_is_clear_of_the_k_point_error": false, "spin_magnetisation_T": 0.19, "orbital_moments_μB": {"spins along c": {"Sc": -0.003, "Ni": 0.012, "Ru": 0.01, "C": 0.002}, "spins along a": {"Sc": -0.002, "Ni": 0.003, "Ru": 0.018, "C": -0.001}}}, "structure": {"cell": {"a": 4.085, "c": 3.791}, "sites": [["Sc", "1a", 0, 0, 0], ["Ni", "1c", 0.5, 0.5, 0], ["Ru", "2e", 0, 0.5, 0.5], ["C", "1d", 0.5, 0.5, 0.5]], "relaxed_in": "r²SCAN", "starting_structure": "a calculated one from the Alexandria database"}, "ground_state": {"method": "r²SCAN", "program": "dft", "energy_above_hull_meV_per_atom": 0, "magnetic_order": "ferromagnetic"}, "notes_on_the_results": {"notes": ["Spin–orbit coupling is added to the collinear state by second variation. In r²SCAN the spin moments within atomic spheres are Sc −0.07, Ni 0.42, Ru 0.33 μB. The magnetic atoms are taken to be those of Ni and Ru.", "The easy axis comes out as c. Spins at right angles to it, along a, cost 0.0008 meV per magnetic atom more, so K = 0.0057 MJ/m³, to within about 0.0177 from the k-points and how they are summed. K is too near its error, so which direction is easier isn't settled.", "In meV per magnetic atom, the energy along a less that along c is made of −0.0008 from spin–orbit coupling in second variation with smearing, +0.0017 from removing the smearing and −0.0002 from the dipolar fields between the atoms (without a sample's shape). Half the change in each element's spin–orbit energy is Sc −0.0002, Ni +0.0291, Ru −0.0336, C +0.0000. That splits what two elements cause together equally between them, and would add up to the first part if second order were exact. The shares leave out what removing the smearing adds, so they are at best a rough guide to which element causes the anisotropy.", "Orbital moments are means over a site's atoms, projected on orthogonalised (Löwdin) atomic orbitals, in second variation, and positive where parallel to the atom's spin.", "The anisotropy field 2|K|/M would be 0.074 T and the hardness 0.44, but no field, magnetic hardness or energy product is given as a value, since K's sign isn't settled.", "The elements' parts nearly cancel, so second variation may be far off a self-consistent result.", "The dipolar part is summed over the spin density of the run without spin–orbit coupling. It leaves out each atom's field on itself, taking an atom to be all the points that lie nearest to it. With touching spheres as the atoms, it would be +0.0001 meV per magnetic atom, in place of −0.0002.", "In its projected form, r²SCAN sees the spin density only along the direction that is being tested, so a tilt of the spins away from that direction has no exchange field. Symmetry lets the spins cant when they lie along some of these directions. The projected form leaves out the energy of that canting, which can exceed the whole anisotropy, and reverse its sign.", "By the DFT code's own check, second variation's spin–orbit part may be off even in sign, through terms of higher order in the coupling or too coarse a k-mesh.", "The finest k-mesh has 5,488 points. The directions' energies are summed on it by tetrahedra, which have no smearing but converge more slowly with the k-mesh. The density, the spin and orbital moments and the elements' shares have a Gaussian smearing of 0.1 eV. The PAW data and the cutoff, of 528 eV, are the defaults of the DFT code.", "The remaining notes are on the crystal's structure and ground state.", "DFT often gives a metal weak moments that the real one lacks, so this one's may not be real."]}, "run_times": {"this_property": ["r²SCAN single point (5 atoms, 686 k-points, spin-polarised): 10 s on 4 vCPUs (Intel Xeon).", "NumPy and SciPy, dipolar sum over the spin density: 2 s on 4 vCPUs (Intel Xeon).", "r²SCAN single point with force-theorem magnetic anisotropy, continued from the converged state (5 atoms, 686 k-points, 5,488-point k-mesh for the non-self-consistent bands, spin-polarised): 92 s on 4 vCPUs (Intel Xeon).", "Together these used 6.9 vCPU-minutes."]}}